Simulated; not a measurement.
{"formula": "Tl2UPu2Se6", "space_group": "C2/m", "property": "Bader charges", "method": {"name": "r²SCAN+rVV10, with Bader's analysis of the density", "program": "our DFT code", "known_error": "In our tests on over 100 crystals, our DFT code's and VASP's mean charges of an element differed by 0.01 e in the median, and by about 0.3 e at most, in perchlorates, where our DFT code's match a calculation with all the electrons."}, "notes": ["A Bader charge is not an oxidation state: in a salt it's usually smaller, and in an alloy it also counts how the atoms share the space.", "Our own script averages the atoms' charges, and gives any maximum of the density on a bond between two like atoms of a non-metal or metalloid to those atoms.", "The values leave out spin–orbit coupling.", "The remaining notes are on the crystal's structure and ground state.", "A partly filled 5f shell has several states in r²SCAN, and a calculation can end in one that is up to 0.1 eV per atom above the lowest, with another gap and another ranking of the magnetic orders.", "The ground state's moments on uranium and plutonium are the spins alone, without the orbital moments that spin–orbit coupling brings. The real moments on uranium and plutonium, and their order, may be quite different, or they may vanish.", "r²SCAN+rVV10 can choose the wrong magnetic order, or give one to a crystal that really has none."], "caution": "The crystal's structure or ground state is in some doubt; see the notes after the results.", "values": {"mean_charges_e": {"Tl": 0.58, "U": 1.97, "Pu": 1.72, "Se": -1.09}, "mean_basin_volumes_Å3": {"Tl": 32.5, "U": 21.0, "Pu": 21.7, "Se": 35.6}}, "structure": {"cell": {"a": 7.317, "b": 12.669, "c": 7.983, "beta": 108.17}, "sites": [["Tl", "4g", 0, 0.1685, 0], ["U", "2c", 0, 0, 0.5], ["Pu", "4h", 0, 0.3325, 0.5], ["Se", "4i", 0.2536, 0, 0.2951], ["Se", "8j", 0.2324, 0.1639, 0.706]], "relaxed_in": "r²SCAN+rVV10", "starting_structure": "a calculated one from the Alexandria database"}, "ground_state": {"method": "r²SCAN+rVV10", "program": "our DFT code", "energy_above_hull_meV_per_atom": 30, "magnetic_order": "ferromagnetic", "kind_of_order_is_decided_in_this_method": false}, "notes_on_the_results": {"notes": ["The basins leave out 2% of the cell, where the density is under 0.001 electrons per bohr³.", "The remaining notes are on the crystal's structure and ground state.", "The magnetic order is undecided, since the runs disagree on how the lowest states rank.", "The magnetic order is in doubt, since the runs that ranked the orders may have filled the orbitals differently.", "r²SCAN puts the filled 5f levels of uranium and plutonium too high and the empty ones too low, so the real gap may be much wider than r²SCAN's. The ground state leaves out spin–orbit coupling, which may narrow or close its gap."]}, "run_times": {"this_property": ["Our DFT code, r²SCAN+rVV10 single point with Bader charges (11 atoms, 108 k-points, spin-polarised): 24 min on 16 vCPUs (Intel Xeon)."]}}